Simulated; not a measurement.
{"formula": "MgGa2O4", "space_group": "Imma", "property": "Seebeck coefficient against doping and temperature", "of": {"carriers": "electrons"}, "method": {"name": "Boltzmann equation at a constant relaxation time, on HSE06's bands with spin–orbit coupling, as our own script fitted them to its levels and r²SCAN's", "program": "The DFT code and BoltzTraP2 26.3.1", "known_error": "In our only tests with gaps over 1 eV in r²SCAN, on three oxides and TiCoSb, whose gaps reach 2.2 eV, it fell short of all 14 measured coefficients, typically by a third."}, "notes": ["BoltzTraP2 interpolated the bands from 301 k-points that symmetry leaves distinct, and misses further points near the edges by about 2 meV.", "Each mass is that of one parabolic band with as many electrons and the same conductivity or Seebeck coefficient.", "The values without an axis are for grains of all orientations side by side.", "While one sign of carrier conducts, the coefficient depends on how the relaxation time changes with energy, and not on its length. The second set of values has scattering in proportion to the density of states, which in doped crystals missed measurements by more, nearly always falling short, and sometimes had the wrong sign.", "The highest power factor is sought among the dopings of 10¹⁷ to 10²¹ per cm³ that give the coefficient the carriers' own sign, and leave the Fermi level within 0.5 eV of the gap.", "Doping only moves the Fermi level in the static crystal's bands, which is crude at 10²¹ per cm³. Phonon drag and polarons are left out, and whether the crystal can be so doped or so heated isn't calculated.", "The remaining notes are on the crystal's structure and ground state.", "The gap in r²SCAN is typically 20 to 30% too narrow, by our tests."], "caution": "Some of these results are doubtful; see the notes after them.", "values": {"net_doping_per_cm3": [1e+18, 1e+19, 1e+20, 1e+21], "seebeck_coefficient_microvolt_per_K": {"300 K": [-335, -153, -42, null], "600 K": [-425, -233, -81, null], "900 K": [-478, -283, -114, null]}, "seebeck_coefficient_with_scattering_by_density_of_states_microvolt_per_K": {"300 K": [-287, -115, -24, null], "600 K": [-376, -188, -50, null], "900 K": [-428, -235, -76, null]}, "seebeck_coefficient_by_axis_microvolt_per_K": {"a": {"300 K": [-335, -153, -42, null], "600 K": [-425, -233, -81, null], "900 K": [-478, -284, -114, null]}, "b": {"300 K": [-335, -153, -42, null], "600 K": [-425, -232, -80, null], "900 K": [-478, -283, -114, null]}, "c": {"300 K": [-335, -153, -42, null], "600 K": [-425, -232, -80, null], "900 K": [-478, -283, -114, null]}}, "conductivity_over_relaxation_time_1e18_per_ohm_m_s": {"300 K": [0.095, 0.94, 8.7, null], "600 K": [0.093, 0.92, 8.6, null], "900 K": [0.09, 0.9, 8.5, null]}, "conductivity_over_relaxation_time_by_axis_1e18_per_ohm_m_s": {"a": {"300 K": [0.1, 1.0, 9.3, null], "600 K": [0.098, 0.97, 9.2, null], "900 K": [0.096, 0.95, 9.0, null]}, "b": {"300 K": [0.089, 0.88, 8.2, null], "600 K": [0.087, 0.86, 8.1, null], "900 K": [0.085, 0.84, 8.0, null]}, "c": {"300 K": [0.096, 0.95, 8.8, null], "600 K": [0.093, 0.92, 8.7, null], "900 K": [0.09, 0.9, 8.5, null]}}, "fermi_level_above_the_conduction_band_bottom_eV": {"300 K": [-0.03, 0.05, 0.26, null], "600 K": [-0.12, 0.01, 0.25, null], "900 K": [-0.24, -0.05, 0.23, null]}, "conductivity_mass_in_electron_masses": {"300 K": [0.3, 0.3, 0.32, null], "600 K": [0.3, 0.31, 0.33, null], "900 K": [0.31, 0.31, 0.33, null]}, "seebeck_mass_in_electron_masses": {"300 K": [0.29, 0.29, 0.3, null], "600 K": [0.29, 0.29, 0.3, null], "900 K": [0.3, 0.3, 0.3, null]}, "highest_power_factor_over_relaxation_time_1e10_W_per_m_K2_s": {"300 K": 2.2, "600 K": 6.2, "900 K": 11}, "doping_at_that_power_factor_per_cm3": {"300 K": 1e+19, "600 K": 4e+19, "900 K": 7e+19}, "seebeck_coefficient_at_that_power_factor_microvolt_per_K": {"300 K": -130, "600 K": -132, "900 K": -136}, "gap_of_these_bands_eV": 4.55}, "structure": {"cell": {"a": 5.814, "b": 5.898, "c": 8.241}, "sites": [["Mg", "4c", 0.25, 0.25, 0.25], ["Ga", "4a", 0, 0, 0], ["Ga", "4e", 0, 0.25, 0.6347], ["O", "8h", 0, 0.009, 0.2375], ["O", "8i", 0.2359, 0.25, 0.0003]], "relaxed_in": "r²SCAN", "starting_structure": "a calculated one from the Materials Project"}, "ground_state": {"method": "r²SCAN", "program": "dft", "energy_above_hull_meV_per_atom": 6, "magnetic_order": "none"}, "notes_on_the_results": {"notes": ["The bands are r²SCAN's, corrected by a fit to HSE06's own levels at 50 k-points. Near the edges the fit misses a point that is left out of it by about 10 meV, on average.", "The bands have a gap of 4.55 eV, against a gap of 3.45 eV in r²SCAN with spin–orbit coupling.", "Within 0.3 eV of their bottom, the conduction bands have minima at Γ (one valley). Near the valence band's top the fit misses one of HSE06's own levels by 32 meV.", "A null Seebeck coefficient at one doping is where the Fermi level would lie over 0.5 eV beyond the gap, which wasn't calculated.", "The remaining notes are on the crystal's structure and ground state.", "The crystal lies 6 meV per atom above another structure of this formula, one from OQMD in space group P4_122."]}, "run_times": {"this_property": ["r²SCAN+SOC single point with band energies, 6 runs (14 atoms, 4×4×4 k-mesh): from 8 s (bands at 8 k-points) to 22 s (bands at 95 k-points) on 16 vCPUs (AMD EPYC), summing to 96 s.", "Gaussian-process model of a hybrid's correction to the bands, 4 runs: 2 s each on 4 vCPUs (AMD EPYC), summing to 8 s.", "HSE06+SOC single point with band energies, 3 runs (14 atoms, 3×3×3 k-mesh, light settings): from 52 s (bands at 18 k-points) to 58 s (bands at 12 k-points) on 16 vCPUs (AMD EPYC), summing to 2.8 min.", "BoltzTraP2, band interpolation and Boltzmann transport (14 atoms, 12 bands, 301 irreducible k-points): 8 s on 4 vCPUs (AMD EPYC).", "BoltzTraP2, band interpolation and search for valleys (14 atoms, 12 bands, 301 irreducible k-points): 4 s on 4 vCPUs (AMD EPYC).", "Together these used 71 vCPU-minutes."]}}